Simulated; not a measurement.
{"formula": "Pr5As2O10Cl", "space_group": "C2/m", "property": "dielectric response", "method": {"name": "r²SCAN perturbation theory, at 0 K", "program": "our DFT code", "known_error": "In our tests against measurements, in r²SCAN, electronic permittivities of main-group and closed-shell compounds were typically 4% too high (65 crystals), and static ones from 20 to 40 were 16% off (20, mostly measured at room temperature); in oxides with 4f in the core, three electronic ones were within 7% and four static ones under 30 were 1 to 22% off."}, "notes": ["The indices and the reflectance, at normal incidence, hold well below the gap and above the vibrations, and the polarisability is by Clausius and Mossotti's relation. A single permittivity is a mean over directions, and the single index and the reflectance follow from the mean electronic permittivity. The principal indices are listed lowest first, and the birefringence is their spread.", "Tensors have x along a and y in the plane of a and b, and a Born tensor is that of the atom at its site's listed position, with a row for each direction of the field. An element's sites are numbered in the structure's order.", "The listed frequencies are harmonic, at Γ and transverse, with each degenerate set given once. Stability away from Γ wasn't calculated.", "The remaining notes are on the crystal's structure and ground state.", "Pr is calculated as trivalent, with its 4f electrons held in the core, so their moment and levels are left out. Its PAW file is pslibrary's, regenerated with an added f projector that was set by agreement with VASP.", "Pr's filled 4f level can really lie above the anions' bands, and narrow the gap greatly.", "The gap in r²SCAN is usually too narrow, unless a real 4f level lies inside it."], "values": {"static_permittivity": 20.9, "electronic_permittivity": 4.08, "ionic_permittivity": 16.8, "refractive_index": 2.02, "principal_refractive_indices": [1.972, 2.029, 2.06], "birefringence": 0.088, "reflectance_below_the_gap": 0.114, "electronic_polarisability_Å3_per_formula_unit": 35.7, "static_permittivity_tensor": [[13.5, 0, 2.2], [0, 29.2, 0], [2.2, 0, 20.1]], "electronic_permittivity_tensor": [[4.14, 0, 0.16], [0, 4.12, 0], [0.16, 0, 3.99]], "born_charges_e": [{"site": "Pr1", "mean": 4.07, "tensor": [[4.52, 0, -0.11], [0, 3.53, 0], [-0.03, 0, 4.16]]}, {"site": "Pr2", "mean": 3.91, "tensor": [[3.86, 0, -0.02], [0, 4.33, 0], [-0.04, 0, 3.52]]}, {"site": "Pr3", "mean": 4.11, "tensor": [[4.28, 0, 0.35], [0, 3.89, 0], [0.54, 0, 4.18]]}, {"site": "As", "mean": 2.67, "tensor": [[2.91, 0, 0.63], [0, 2.78, 0], [0.51, 0, 2.32]]}, {"site": "O1", "mean": -2.27, "tensor": [[-3.95, 0, 0.28], [0, -1.1, 0], [-0.23, 0, -1.76]]}, {"site": "O2", "mean": -2.56, "tensor": [[-2.49, 0.01, -0.21], [0.08, -2.79, 0.11], [-0.27, 0.17, -2.41]]}, {"site": "O3", "mean": -2.3, "tensor": [[-1.83, 0.42, -0.38], [0.16, -2.7, 0.81], [-0.13, 0.45, -2.36]]}, {"site": "Cl", "mean": -1.48, "tensor": [[-1.44, 0, -0.02], [0, -1.39, 0], [0.08, 0, -1.61]]}], "infrared_active_frequencies_cm-1": [45, 53, 108, 109, 113, 140, 143, 147, 162, 180, 194, 208, 212, 256, 261, 297, 309, 332, 333, 389, 400, 420, 475, 539, 556, 612, 722], "permittivity_that_each_adds": [6.31, 3.25, 0.51, 0.0, 0.17, 0.05, 0.09, 0.22, 0.05, 0.57, 0.32, 0.0, 0.36, 0.12, 0.96, 0.72, 0.05, 0.89, 0.66, 0.11, 0.33, 0.26, 0.18, 0.0, 0.3, 0.27, 0.09], "other_optical_frequencies_cm-1": [85, 93, 116, 136, 153, 158, 177, 198, 201, 203, 241, 263, 319, 333, 367, 368, 381, 430, 453, 512, 546, 565, 638, 753], "highest_polar_longitudinal_frequency_cm-1": 763}, "structure": {"cell": {"a": 12.607, "b": 5.738, "c": 9.162, "beta": 116.93}, "sites": [["Pr", "2a", 0, 0, 0], ["Pr", "4i", 0.2515, 0, 0.8687], ["Pr", "4i", 0.5023, 0, 0.2944], ["As", "4i", 0.2165, 0, 0.3901], ["O", "4i", 0.3574, 0, 0.3936], ["O", "8j", 0.1197, 0.2539, 0.9158], ["O", "8j", 0.143, 0.2322, 0.2485], ["Cl", "2c", 0, 0, 0.5]], "relaxed_in": "r²SCAN", "starting_structure": "a calculated one from the Materials Project"}, "ground_state": {"method": "r²SCAN", "program": "our DFT code", "energy_above_hull_meV_per_atom": 0, "magnetic_order_without_4f_moments": "none"}, "notes_on_the_results": {"notes": ["Of the 16.8 that the ions add to the mean permittivity, 6.31 comes from the vibration at 45 cm⁻¹ (kinetic energy 57% Cl, 27% O and 13% Pr) and 3.25 from that at 53 cm⁻¹ (93% Cl). The polar vibrations' mean frequency, weighted by what each adds and taken over inverse squares, is 61 cm⁻¹.", "The lowest optical vibration's kinetic energy is 57% Cl, 27% O and 13% Pr, and the highest one's 91% O.", "The structure's symmetry forbids piezoelectricity."]}, "run_times": {"this_property": ["Our DFT code, r²SCAN DFPT Γ-point phonons, permittivity and Born charges with their ground state (18 atoms, 36 k-points, 96-point k-mesh for the field's response in a reduced basis): 14 min on 16 vCPUs (Intel Xeon)."]}}